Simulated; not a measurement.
{"formula": "Sc3ZrCu4", "space_group": "P4/mmm", "property": "magnetic ground state among collinear orders", "method": {"name": "r²SCAN", "program": "dft", "known_error": "On metals with no moment on V to Ni or in an f shell in our tests, it told rightly whether a magnet has a net moment or is an antiferromagnet in 4 of 7, gave moments to 7 of 18 that have no magnetic order, and made weak magnets' moments several times too large. Its competing phases and elements may have used any of our builds. Put on one zero, their energies agreed within 0.13 meV per atom in nine of ten, but about one magnetic run in fifty ended in another state."}, "notes": ["The moments are spins alone, and a site's is that within a sphere whose radius is about 0.4 of its atom's shortest bond.", "A label such as Cu2 counts that element's sites, in the structure's order.", "The polarisation is averaged over about 0.1 eV.", "r²SCAN can give a metal moments that are too large, or that the real one lacks, and can choose the wrong order."], "caution": "Some of these results are doubtful; see the notes after them.", "structure": {"cell": {"a": 3.235, "c": 13.03}, "sites": [["Sc", "1a", 0, 0, 0], ["Sc", "2g", 0, 0, 0.2481], ["Zr", "1b", 0, 0, 0.5], ["Cu", "2h", 0.5, 0.5, 0.1237], ["Cu", "2h", 0.5, 0.5, 0.3717]], "relaxed_in": "r²SCAN", "starting_structure": "a calculated one from the Alexandria database"}, "values": {"magnetic_order": "ferromagnetic", "kind_of_order_is_decided_in_this_method": false, "net_moment_μB_per_formula_unit": 0.72, "magnetisation_T": 0.061, "site_moments_μB": {"Zr": 0.38, "Cu2": 0.04}, "spin_polarisation_at_fermi_level_percent": 7, "list_of_orders": [{"order": "parallel spins", "energy_meV_per_magnetic_atom": 0}, {"order": "spins opposed in none of the Zr–Zr pairs at 3.23 Å and all at 13.03 Å", "energy_meV_per_magnetic_atom": 3.9}, {"order": "spins opposed in 1/4 of the Zr–Zr pairs at 3.23 Å and none at 13.03 Å", "energy_meV_per_magnetic_atom": 23}, {"order": "spins opposed in half of the Zr–Zr pairs at 3.23 Å and none at 13.03 Å (0.2 μB on Zr)", "energy_meV_per_magnetic_atom": 32}]}, "ground_state": {"method": "r²SCAN", "program": "dft", "energy_above_hull_meV_per_atom": 17}, "notes_on_the_results": {"notes": ["By their coarse meshes of k-points, the list's energies can be several meV off.", "The magnetic order is undecided, since the lowest states are too close to rank with confidence. One of them has opposed spins and no net moment, and the values are for another.", "This is the lowest state found from eight collinear starts. The list's distances and energies, per Zr, are from rougher runs with fewer k-points, on the structure relaxed from parallel spins. With the two compared states relaxed and with the full k-points, the best other state lies 1.0 meV per Zr higher. The list leaves out further states, from +33 up."]}}